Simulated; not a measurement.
{"formula": "KCaMnCl6", "space_group": "C2/c", "property": "orbital make-up of the electronic states", "method": {"name": "r²SCAN+U+rVV10 (U = 1.7 eV on Mn), with Löwdin's projections of the states", "program": "our DFT code", "known_error": "In our tests on eleven compounds of Cr to Ni, VASP's U, which acts on other orbitals than our DFT code's, gave the d states 1 to 9 points more of the valence edge, in one made the lowest empty state another band's, and moved the d states' centre up by up to 0.4 eV and the anion's p down by up to 0.6 in the five where those were compared, while another choice of orbitals often changes a share by 10 to 60% of itself."}, "notes": ["Our DFT code projects the states on free atoms' orbitals, made orthogonal by Löwdin's method, and our own script averages over energy, so counts and shares are approximate.", "A shell's centre is the mean energy of the middle 80% of its filled states, over all its element's atoms, and its marks are the means around their 10% and 90% points. Its count includes its share of the bonds, so a formally empty shell has one too.", "Energies are from the valence-band top, and states are counted down to −12 eV, or −17 for K 3p and Cl 3p. A shell may have gaps between its marks, so its centre is a mean and needn't be a level. Weight in a distant band can pull a mark far out, and the centre too.", "The U lowers the filled states of the shell that it acts on and raises the empty ones, so these figures depend on its size.", "The shares of the highest filled and the lowest empty state are means over any states that are degenerate with them. Those within 0.3 eV can differ, since a flatter band nearby can outweigh that state.", "The rest of the states lies in shells that aren't named, such as most elements' outer s, or in no orbital, as between the atoms. Most metals' empty p shells aren't projected on, so their neighbours' counts and shares take in part of that weight.", "The empty d shell of Ca is projected on for the shares, and not for the counts.", "The d shell of Ca is wide enough to take in part of the neighbours' states, so its weight in the filled states can be too high.", "The remaining notes are on the crystal's structure and ground state.", "In our tests on five chlorides and bromides, the gap in r²SCAN with a U was up to 1.5 eV too narrow.", "r²SCAN+U+rVV10 can choose the wrong magnetic order, or give one to a crystal that really has none."], "caution": "The crystal's structure or ground state is in some doubt; see the notes after the results.", "structure": {"cell": {"a": 6.948, "b": 11.243, "c": 12.984, "beta": 92.86}, "sites": [["K", "4a", 0, 0, 0], ["Ca", "4e", 0, 0.3204, 0.25], ["Mn", "4e", 0, 0.6653, 0.25], ["Cl", "8f", 0.1308, 0.4824, 0.8575], ["Cl", "8f", 0.1603, 0.1919, 0.8527], ["Cl", "8f", 0.2113, 0.1733, 0.3673]], "relaxed_in": "r²SCAN+U+rVV10 (U = 1.7 eV on Mn)", "starting_structure": "a calculated one from the Alexandria database"}, "values": {"filled_shells": {"K 3p": {"electrons_per_atom": 6.0, "centre_eV": -11.67, "lower_mark_eV": -11.7, "upper_mark_eV": -11.6}, "Mn 3d": {"electrons_per_atom": 5.0, "centre_eV": -3.8, "lower_mark_eV": -4.7, "upper_mark_eV": -1.5}, "Cl 3p": {"electrons_per_atom": 5.6, "centre_eV": -1.9, "lower_mark_eV": -3.5, "upper_mark_eV": -0.8}}, "shares_within_0.3_eV_of_the_valence_band_top_percent": {"Cl 3p": 74, "Mn 3d": 23, "Ca 3d": 1, "the rest": 2}, "shares_within_0.3_eV_of_the_conduction_band_bottom_percent": {"Cl 3p": 57, "Mn 3d": 40, "Ca 3d": 1, "the rest": 3}, "shares_of_the_highest_filled_state_percent": {"Cl 3p": 76, "Mn 3d": 22, "Ca 3d": 1, "the rest": 1}, "shares_of_the_lowest_empty_state_percent": {"Cl 3p": 55, "Mn 3d": 40, "Ca 3d": 1, "the rest": 4}, "other_spins_edge_below_the_valence_band_top_eV": 0.54, "other_spins_edge_above_the_conduction_band_bottom_eV": 2.67, "top_and_bottom_have_opposite_spins": false}, "ground_state": {"method": "r²SCAN+U+rVV10", "program": "our DFT code", "energy_above_hull_meV_per_atom": 53, "magnetic_order": "ferromagnetic", "kind_of_order_is_decided_in_this_method": false}, "notes_on_the_results": {"notes": ["The highest energy at which K 3p holds most of the states is −11.58 eV, and the next band begins 6.80 eV above that.", "The remaining notes are on the crystal's structure and ground state.", "The crystal's relaxation began in space group P-31c with 18 atoms in the primitive cell, and didn't keep that symmetry.", "The magnetic order is undecided, since the lowest states are too close to rank with confidence.", "The gap depends on the order: in r²SCAN+U+rVV10 and on the same k-points, another state, with opposed spins and no net moment, has a gap that is 0.07 eV wider.", "The electrons with a U may settle in several states, and this is the lowest that a search found in this cell."]}, "run_times": {"this_property": ["Our DFT code, r²SCAN+U+rVV10 single point with density of states, 2 runs (18 atoms, 75 k-points, 500-point k-mesh for the density of states, spin-polarised): 96 s to 3.1 min each on 16 vCPUs.", "Of these, the runs added for the analysis of the shells (methods run: r²SCAN+U+rVV10) used 50 vCPU-minutes.", "Of these, the runs added for the analysis of the band edges (methods run: r²SCAN+U+rVV10) used 26 vCPU-minutes.", "A calculation may also rest on runs that weren't added for it."]}}